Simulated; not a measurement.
{"material": "amorphous SiO₂/largely crystalline HfO₂ with an oxide layer of 50% Gd and 50% Ti", "family": "dipole layers between amorphous silica and largely crystalline hafnia", "design": {"dopant": "Gd", "codopant": "Ti", "share": 50}, "added_cations_1e14_per_cm2": {"Gd": 3.63, "Ti": 3.63}, "method": "Learned potentials made this structure. NEP89 quenched the two films, and PET-MAD relaxed them, and then, with every mass set to 25 u, melted the middle of the stack at 5000 K, held it at 3200 K for 4.5 ps, cooled it to 1400 K in 9 ps and then to 100 K, and relaxed it. r²SCAN in VASP at 420 eV (PAW, Γ point, dipole correction) then relaxed it for up to 12 steps, towards 0.12 eV/Å. Atoms tagged 0 stayed where the potentials put them, and those tagged 2 moved as one body. A threshold shift is the vacuum step of a blank, which is the same stack with a layer of HfO₂, less this stack's. The learned potential is poor for open 4f shells, so it melted Y in place of Gd, and only the DFT relaxation tells the two apart. There Gd is trivalent, with its 4f electrons held in the core, so their levels are left out of the gap. Our DFT code has no PAW file of Eu, Gd or Yb with 4f in the core, so VASP calculated these cells. The undoped ones are our DFT code's.", "check_against_measurements": "This method missed its check: for six elements, differences between mean shifts were 0.32 V off, where 0.25 was allowed and predicting no change gives 0.44. That supports a large change's direction, and not its size. The other quantities are unchecked. Measured with Gd alone, in other stacks: about −0.35 V from a cap of unknown dose, though +0.11 V without the gate's silicon overlayer (Caraveo-Frescas et al., Applied Physics Letters, 2012). Measured with Ti alone, in other stacks: about +0.25 V for 1 nm of its oxide (Maeng et al., Applied Physics Letters 96, 082905, 2010).", "limits": "There is no silicon channel, gate metal or fixed charge, and the layer was put at the interface by hand. The potentials have no explicit long-range electrostatics. PET-MAD's energies favour large dipoles more than r²SCAN's do, so it probably exaggerates differences between layers. The slab's free faces can set its gap. The melt's height is fixed by an assumed volume for each oxide, which the added thickness mostly repeats.", "note": "This is one small glass. Its step scatters from glass to glass by 0.6 to 1.2 V, depending on the layer, so only the mean of many is a prediction. A state's shares are of its weight inside VASP's PAW spheres, and another division would give other shares.", "zero_of_the_shifts": "The blank only adds HfO₂ to HfO₂, which should shift nothing, yet its vacuum step lies 0.26 ± 0.05 V from that of the stack with no layer, for an unknown cause. So the zero of these shifts is unsure by about that much, and those from the blank were mostly more negative than the measured ones.", "threshold_shift_of_all_cells_V": {"mean": -0.309, "standard_error": 0.072, "cells": 126, "mean_from_the_stack_with_no_layer": -0.04}, "r2SCAN": {"vacuum_step_hafnia_less_silica_eV": -1.14, "slab_gap_eV": 3.038, "highest_filled_state_shares": {"O": 0.95, "Si": 0.0, "Hf": 0.05, "Gd": 0.0, "Ti": 0.0}, "lowest_empty_state_shares": {"O": 0.1, "Si": 0.01, "Hf": 0.01, "Gd": 0.02, "Ti": 0.88}, "threshold_shift_V": -0.52, "largest_force_left_eV_per_angstrom": 0.186, "dopants": {"Gd": {"effective_coordination_number": 5.07, "oxygen_bond_angstrom": 2.291, "share_of_its_oxygens_on_Si": 0.21, "share_of_its_oxygens_on_Hf": 0.58}, "Ti": {"effective_coordination_number": 4.61, "oxygen_bond_angstrom": 1.891, "share_of_its_oxygens_on_Si": 0.2, "share_of_its_oxygens_on_Hf": 0.53}}, "Si_O_Si_bridges": 45, "oxygens_on_one_Si": 6, "O_O_bonds": 0}, "structure_from_the_learned_potentials": {"cell_angstrom": [10.5, 10.5, 29.0], "elements": "O O O O O O Si O O O O Si O Si O O O O O O Si Si O O O Si O O Si Si O O Si O O O Si Si O O O Si O Si O Si O O O O O Si Si Si O O Si Si O Si O Si O Si O O O Si O O O Si O Hf Hf O O Hf O Hf Hf O O Hf O O Hf O O O O O Hf Hf Hf O O O O O O Hf O Hf O O O Hf O Hf O Hf Hf Hf O O Hf O O O O O O Hf O O O O O O O O Hf O O O Hf Hf O O Hf Hf O O Gd O O Ti O O O Ti O O O O Gd O O Gd O Ti Gd O Ti O", "tags": "0111001010010010101010111001010000101100101101000110011100100100110111011222112211222222211111112221222212221112211111212111122211211221212221111111111111111111111111", "positions_angstrom": [[5.513, 0.102, 5.444], [9.91, 0.556, 9.784], [10.44, 6.409, 12.193], [6.288, 7.104, 10.134], [1.048, 9.253, 6.208], [4.401, 6.578, 8.332], [4.291, 3.711, 9.572], [0.268, 1.223, 5.403], [5.177, 0.716, 12.323], [9.171, 1.807, 7.389], [7.974, 6.078, 5.275], [4.364, 2.105, 12.303], [6.774, 4.021, 6.253], [9.333, 6.546, 8.017], [7.797, 0.793, 12.308], [2.059, 8.61, 8.522], [9.667, 8.805, 11.103], [5.366, 3.629, 8.335], [9.419, 6.63, 9.633], [2.837, 3.448, 8.895], [5.109, 7.706, 9.235], [8.251, 4.642, 6.054], [4.056, 5.108, 10.411], [5.524, 6.602, 12.545], [4.892, 3.238, 13.337], [6.03, 10.327, 8.458], [4.247, 4.987, 6.29], [6.424, 0.207, 9.983], [10.263, 1.562, 8.542], [2.475, 8.468, 10.057], [8.074, 7.434, 7.462], [4.642, 2.486, 6.036], [9.298, 1.867, 5.769], [9.106, 3.44, 5.332], [0.28, 0.486, 12.33], [2.879, 0.58, 5.943], [6.515, 0.09, 11.623], [2.682, 5.586, 11.17], [4.71, 0.629, 7.918], [7.489, 8.835, 5.348], [2.824, 1.839, 12.908], [4.408, 0.924, 6.328], [2.161, 7.018, 10.675], [1.263, 1.792, 12.287], [7.22, 0.104, 7.405], [4.268, 6.385, 13.524], [5.75, 8.758, 8.221], [9.016, 5.047, 7.443], [2.831, 7.26, 6.387], [1.632, 1.964, 10.719], [1.635, 9.626, 10.763], [1.318, 0.357, 6.324], [1.547, 7.996, 7.114], [1.519, 3.294, 9.816], [7.88, 3.677, 13.399], [1.497, 4.554, 10.82], [7.268, 7.373, 6.029], [4.265, 6.544, 6.71], [8.059, 6.888, 11.975], [5.257, 3.793, 6.722], [1.049, 0.831, 7.86], [6.565, 7.45, 11.683], [5.643, 7.14, 6.068], [7.098, 10.354, 5.793], [4.517, 2.62, 10.759], [4.089, 8.568, 10.179], [0.276, 7.023, 7.397], [0.089, 10.121, 10.951], [2.348, 7.173, 19.749], [0.155, 3.077, 9.001], [8.124, 0.929, 5.131], [9.514, 7.18, 11.169], [5.723, 9.833, 20.153], [0.453, 1.901, 23.438], [0.454, 7.156, 23.436], [5.706, 3.054, 23.86], [3.055, 5.547, 12.77], [5.815, 3.282, 18.516], [9.207, 8.306, 23.861], [9.204, 9.741, 22.333], [1.755, 8.715, 18.457], [0.666, 10.293, 18.102], [2.198, 8.304, 23.863], [7.453, 7.158, 23.441], [7.453, 0.652, 21.852], [3.953, 0.652, 21.85], [2.204, 4.49, 22.34], [5.704, 8.305, 23.869], [9.204, 5.864, 23.81], [6.85, 5.004, 17.979], [6.709, 10.37, 17.938], [1.909, 7.959, 16.541], [5.779, 8.576, 18.252], [0.661, 6.235, 16.501], [7.334, 0.724, 19.642], [0.17, 7.334, 18.4], [7.457, 3.378, 22.045], [3.953, 5.903, 21.855], [0.456, 5.895, 21.857], [9.349, 1.778, 15.15], [0.455, 3.369, 22.047], [3.953, 7.154, 23.441], [5.7, 0.614, 23.807], [2.202, 9.739, 22.331], [9.379, 6.996, 15.632], [0.453, 8.619, 22.038], [2.206, 5.862, 23.811], [5.705, 4.494, 22.335], [4.265, 1.838, 17.946], [4.013, 0.601, 19.645], [5.581, 7.186, 19.852], [5.703, 9.742, 22.337], [9.207, 4.492, 22.339], [7.287, 5.996, 19.679], [2.239, 4.631, 20.247], [7.542, 7.411, 18.132], [2.218, 3.201, 18.337], [6.721, 1.932, 14.792], [2.201, 3.051, 23.868], [9.169, 10.455, 20.141], [3.954, 3.377, 22.05], [0.367, 4.919, 14.975], [0.191, 2.57, 18.906], [3.934, 5.98, 19.737], [3.965, 4.454, 18.282], [9.202, 0.611, 23.805], [3.954, 8.626, 22.052], [0.453, 0.645, 21.853], [9.17, 5.209, 20.139], [5.676, 1.906, 20.027], [7.452, 5.904, 21.857], [9.375, 5.038, 17.24], [3.654, 8.773, 15.758], [9.204, 3.053, 23.865], [5.702, 5.863, 23.809], [5.739, 4.626, 20.199], [7.454, 1.908, 23.434], [0.572, 5.87, 19.714], [7.453, 8.626, 22.05], [2.202, 0.609, 23.803], [3.952, 1.904, 23.436], [0.539, 0.812, 19.762], [2.166, 9.9, 20.218], [2.423, 1.855, 19.816], [5.433, 0.803, 16.242], [4.921, 5.461, 14.694], [7.376, 5.276, 15.249], [4.358, 5.331, 16.549], [5.576, 8.944, 16.215], [2.697, 5.308, 15.971], [1.218, 4.985, 18.029], [8.094, 6.153, 16.702], [3.626, 0.128, 15.37], [0.526, 2.942, 13.098], [5.4, 3.562, 16.291], [6.5, 9.014, 11.999], [9.64, 2.839, 17.044], [3.782, 9.485, 18.178], [7.646, 2.314, 18.317], [1.995, 3.554, 14.631], [1.508, 2.7, 16.551], [8.292, 1.919, 13.763], [9.211, 5.532, 13.749], [3.682, 7.754, 14.07], [6.221, 3.809, 14.575], [4.471, 6.894, 17.481]]}, "structure_after_r2SCAN": {"cell_angstrom": [10.5, 10.5, 29.0], "elements": "O O O O O O Si O O O O Si O Si O O O O O O Si Si O O O Si O O Si Si O O Si O O O Si Si O O O Si O Si O Si O O O O O Si Si Si O O Si Si O Si O Si O Si O O O Si O O O Si O Hf Hf O O Hf O Hf Hf O O Hf O O Hf O O O O O Hf Hf Hf O O O O O O Hf O Hf O O O Hf O Hf O Hf Hf Hf O O Hf O O O O O O Hf O O O O O O O O Hf O O O Hf Hf O O Hf Hf O O Gd O O Ti O O O Ti O O O O Gd O O Gd O Ti Gd O Ti O", "tags": "0111001010010010101010111001010000101100101101000110011100100100110111011222112211222222211111112221222212221112211111212111122211211221212221111111111111111111111111", "positions_angstrom": [[5.513, 0.102, 5.444], [9.909, 0.55, 9.782], [10.472, 6.365, 12.191], [6.294, 7.074, 10.118], [1.048, 9.253, 6.208], [4.401, 6.578, 8.332], [4.293, 3.705, 9.574], [0.268, 1.223, 5.403], [5.201, 0.679, 12.296], [9.171, 1.807, 7.389], [7.974, 6.078, 5.275], [4.371, 2.057, 12.286], [6.774, 4.021, 6.253], [9.333, 6.546, 8.017], [7.84, 0.686, 12.265], [2.059, 8.61, 8.522], [9.7, 8.786, 11.135], [5.366, 3.629, 8.335], [9.436, 6.636, 9.634], [2.837, 3.448, 8.895], [5.116, 7.703, 9.235], [8.251, 4.642, 6.054], [4.06, 5.102, 10.413], [5.538, 6.536, 12.52], [4.853, 3.176, 13.358], [6.03, 10.327, 8.458], [4.247, 4.987, 6.29], [6.438, 0.178, 9.98], [10.263, 1.562, 8.542], [2.483, 8.488, 10.061], [8.074, 7.434, 7.462], [4.642, 2.486, 6.036], [9.298, 1.867, 5.769], [9.106, 3.44, 5.332], [0.262, 0.539, 12.324], [2.879, 0.58, 5.943], [6.527, 0.024, 11.609], [2.687, 5.592, 11.171], [4.71, 0.629, 7.918], [7.489, 8.835, 5.348], [2.829, 1.769, 12.867], [4.408, 0.924, 6.328], [2.189, 7.04, 10.699], [1.268, 1.826, 12.272], [7.22, 0.104, 7.405], [4.307, 6.324, 13.526], [5.75, 8.758, 8.221], [9.016, 5.047, 7.443], [2.831, 7.26, 6.387], [1.62, 1.988, 10.704], [1.64, 9.643, 10.773], [1.318, 0.357, 6.324], [1.547, 7.996, 7.114], [1.511, 3.313, 9.799], [7.863, 3.555, 13.304], [1.492, 4.584, 10.785], [7.268, 7.373, 6.029], [4.265, 6.544, 6.71], [8.08, 6.838, 11.963], [5.257, 3.793, 6.722], [1.049, 0.831, 7.86], [6.587, 7.388, 11.672], [5.643, 7.14, 6.068], [7.098, 10.354, 5.793], [4.522, 2.607, 10.754], [4.101, 8.578, 10.174], [0.276, 7.023, 7.397], [0.086, 10.128, 10.965], [2.422, 7.017, 19.712], [0.149, 3.084, 8.987], [8.124, 0.929, 5.131], [9.532, 7.157, 11.188], [5.781, 9.734, 20.125], [0.517, 1.792, 23.392], [0.518, 7.047, 23.39], [5.77, 2.945, 23.814], [3.063, 5.52, 12.775], [5.882, 3.192, 18.499], [9.271, 8.196, 23.815], [9.268, 9.632, 22.286], [1.848, 8.592, 18.467], [0.731, 10.128, 18.09], [2.262, 8.194, 23.816], [7.517, 7.048, 23.395], [7.517, 0.542, 21.806], [4.016, 0.542, 21.804], [2.267, 4.381, 22.294], [5.768, 8.196, 23.823], [9.268, 5.754, 23.764], [6.827, 4.965, 17.928], [6.802, 10.259, 17.941], [1.973, 7.872, 16.551], [5.856, 8.489, 18.263], [0.698, 6.184, 16.538], [7.401, 0.662, 19.608], [0.275, 7.202, 18.394], [7.521, 3.269, 21.999], [4.017, 5.794, 21.808], [0.52, 5.785, 21.811], [9.432, 1.772, 15.066], [0.519, 3.259, 22.001], [4.017, 7.045, 23.395], [5.764, 0.504, 23.76], [2.266, 9.63, 22.285], [9.488, 6.866, 15.547], [0.517, 8.509, 21.992], [2.27, 5.752, 23.765], [5.769, 4.385, 22.289], [4.313, 1.763, 17.968], [4.081, 0.503, 19.638], [5.662, 7.07, 19.824], [5.767, 9.633, 22.291], [9.271, 4.383, 22.292], [7.363, 5.879, 19.622], [2.303, 4.497, 20.201], [7.612, 7.344, 18.128], [2.322, 3.061, 18.356], [6.744, 1.846, 14.76], [2.265, 2.941, 23.822], [9.224, 10.362, 20.111], [4.018, 3.268, 22.004], [0.335, 4.601, 15.233], [0.293, 2.414, 18.81], [4.022, 5.878, 19.726], [4.005, 4.378, 18.263], [9.266, 0.502, 23.759], [4.018, 8.516, 22.006], [0.517, 0.535, 21.807], [9.233, 5.072, 20.126], [5.726, 1.803, 20.008], [7.516, 5.795, 21.811], [9.366, 5.128, 17.37], [3.718, 8.692, 15.798], [9.268, 2.944, 23.819], [5.766, 5.754, 23.763], [5.816, 4.523, 20.166], [7.518, 1.798, 23.388], [0.638, 5.708, 19.678], [7.516, 8.516, 22.004], [2.266, 0.5, 23.757], [4.016, 1.794, 23.39], [0.592, 0.681, 19.71], [2.233, 9.773, 20.192], [2.477, 1.714, 19.818], [5.518, 0.712, 16.258], [4.969, 5.385, 14.684], [7.474, 5.113, 15.22], [4.404, 5.26, 16.557], [5.645, 8.832, 16.23], [2.726, 5.334, 15.946], [1.199, 4.783, 17.976], [8.119, 6.139, 16.647], [3.713, 0.027, 15.352], [0.615, 3.047, 13.065], [5.432, 3.469, 16.275], [6.49, 8.952, 11.994], [9.914, 2.964, 16.877], [3.858, 9.391, 18.154], [7.67, 2.256, 18.314], [2.189, 3.511, 14.619], [1.742, 2.579, 16.518], [8.292, 1.815, 13.729], [9.368, 5.266, 13.723], [3.749, 7.687, 14.11], [6.262, 3.73, 14.557], [4.53, 6.825, 17.475]]}, "run_times": ["melt and quench of 2 cells with the learned potential PET-MAD, 64 runs (166 atoms): 3,699 to 5,642 s each on 4 vCPUs (AMD EPYC).", "r²SCAN relaxation in VASP, 128 runs (166 atoms): 1,316 to 18,866 s each on 16 vCPUs (AMD EPYC, Intel Xeon).", "HSE06 single point in VASP, 4 runs (166 atoms): 1,279 to 2,992 s each on 16 vCPUs (AMD EPYC, Intel Xeon)."]}